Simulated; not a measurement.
{"formula": "Zn2MoO4(TeO3)", "space_group": "P2_1", "property": "relaxed structure and ground state", "method": {"name": "revPBE", "program": "dft", "in_general": "The crystal is relaxed with density functional theory in a plane-wave PAW code, using revPBE, a GGA functional, with spin. DFT starts from a learned potential's guess (PET-MAD or PET-OMat) where that lies near the starting structure, and from the starting structure too where the guess goes far. A few collinear magnetic orders are tried wherever a moment survives, and the relaxation keeps the starting symmetry unless such an order lowers it. All this is at 0 K, for perfectly ordered crystals, without zero-point energy, spin–orbit coupling, a Hubbard U or long-range dispersion forces."}, "structure": {"cell": {"a": 5.252, "b": 8.962, "c": 7.508, "beta": 100.76}, "sites": [["Zn", "2a", 0.0359, 0, 0.2656], ["Zn", "2a", 0.4375, 0.1653, 0.9709], ["Mo", "2a", 0.4069, 0.6635, 0.4769], ["Te", "2a", 0.0084, 0.8716, 0.8685], ["O", "2a", 0.1847, 0.3342, 0.9436], ["O", "2a", 0.2114, 0.6934, 0.8816], ["O", "2a", 0.1909, 0.5317, 0.5451], ["O", "2a", 0.2536, 0.8389, 0.4368], ["O", "2a", 0.2381, 0.9898, 0.0426], ["O", "2a", 0.303, 0.1786, 0.3524], ["O", "2a", 0.5144, 0.0992, 0.7317]], "relaxed_in": "revPBE", "starting_structure": "a measured one from the Crystallography Open Database", "before_relaxation": {"space_group": "P2_1", "cell": {"a": 5.178, "b": 8.409, "c": 7.241, "beta": 99.35}, "sites": [["Zn", "2a", 0.022, 0, 0.2605], ["Zn", "2a", 0.4488, 0.1796, 0.9894], ["Mo", "2a", 0.4222, 0.6718, 0.4842], ["Te", "2a", 0.0161, 0.8909, 0.855], ["O", "2a", 0.1885, 0.3497, 0.9567], ["O", "2a", 0.2038, 0.6986, 0.8655], ["O", "2a", 0.2233, 0.5185, 0.551], ["O", "2a", 0.2439, 0.848, 0.4499], ["O", "2a", 0.2551, 0.9883, 0.0461], ["O", "2a", 0.2916, 0.1963, 0.3427], ["O", "2a", 0.4939, 0.1125, 0.7319]]}}, "values": {"volume_Å3_per_atom": 15.78, "density_g_per_cm3": 4.46, "formation_energy_eV_per_atom": -1.442, "band_gap_eV": 3.42, "least_direct_gap_eV": 3.42, "magnetic_order": "none"}, "measured": ["Measured at 293 K: a = 5.178 Å, b = 8.409 Å, c = 7.241 Å and β = 99.35° (Nguyen et al., Inorganic Chemistry, 2011; COD 4325287). The relaxed volume is 11.6% larger. In the measured cell, the relaxed fractional coordinates put every atom within 0.25 Å of its measured place."], "notes_on_the_results": {"notes": ["Relaxed Zn₂MoO₄(TeO₃): space group P2_1, 22 atoms in the primitive cell, 15.78 Å³ per atom, 4.46 g/cm³", "Neighbours: Zn1 has 6 O at 2.04 to 2.32 Å [ZnO₆ octahedron, uneven bonds, angles 73 to 106°]. Zn2 has 4 O (1 at 1.98, 2 at 2.00 and 1 at 2.02 Å) [ZnO₄ tetrahedron, angles 102 to 120°]. Mo has 4 O at 1.77 to 1.80 Å [MoO₄ tetrahedron]. Te has 3 O (2 at 1.91 and 1 at 1.92 Å) [TeO₃ trigonal pyramid]. O1 and O2 have 1 Te at 1.91 Å and 2 Zn (1 at 1.98 to 2.00 and 1 at 2.31 to 2.32 Å). O3, O4, O6 and O7 have 1 Mo at 1.77 to 1.80 Å and 1 Zn at 2.00 to 2.15 Å (Mo–O–Zn 125 to 152°). O5 has 1 Te at 1.92 Å and 2 Zn at 2.02 and 2.15 Å. The shortest Zn–Mo distance is 3.51 Å and Zn–Zn 3.64 Å.", "Formation energy: −1.442 eV per atom, from hcp Zn (space group P6_3/mmc), bcc Mo (space group Im-3m), trigonal Te (space group P3_121) and O₂ molecules.", "Magnetism: no moments survive from a start with parallel spins.", "Band gap (revPBE): 3.42 eV, direct, at Γ."]}, "run_times": {"this_calculation": ["The learned potential PET-MAD, first guess at the structure, which DFT may not use (22 atoms): 12 s on 4 vCPUs (AMD EPYC).", "revPBE single point, 2 runs (22 atoms): 61 s (36 k-points, spin-polarised) and 78 s (120 k-points) on 4 vCPUs (Intel Xeon).", "revPBE relaxation, 2 runs (22 atoms, 36 k-points): 24 s (2 steps) and 26 s (9 steps) on 16 vCPUs (Intel Xeon).", "revPBE single point with band energies (22 atoms, 36 k-points, bands at 76 k-points): 11 s on 16 vCPUs (AMD EPYC).", "revPBE single point with band energies (22 atoms, 36 k-points, bands at 5 k-points): 40 s on 4 vCPUs (Intel Xeon).", "Together these used 29 vCPU-minutes."]}}